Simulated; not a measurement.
{"formula": "Li2ZrF6", "space_group": "P-31m", "property": "the electronic and static permittivities, Born charges and optical vibrations at Γ", "method": {"name": "the dielectric response, starting from the crystal as relaxed in HSE06+D3", "program": "our DFT code", "run_in": "HSE06+D3", "as_run": ["Our DFT code calculated the response to a field and the vibrations at Γ by perturbation theory in HSE06+D3, for the relaxed crystal."], "by_quantity": ["birefringence: HSE06+D3, of the electrons alone, at long wavelengths; in size", "refractive index: HSE06+D3, of the electrons alone, at long wavelengths"], "in_general": "Perturbation theory gives the electronic permittivity and, except in most magnets, the Born charges. Where it can't take the ground state's functional, another stands in. Harmonic vibrations give the ions' part. Against measurements, r²SCAN's electronic permittivity was typically 5% off (HSE06's 2%), at worst 31% high or 66% low, and the top frequency 3%. Across 120 crystals, r²SCAN's static permittivity was typically 4% off below 20, and 21% above. Our DFT code gives the electrons' response and force constants. A repeat uses VASP. Our own scripts take slopes where runs give only forces or Berry phases, impose symmetry and sum rules, find the modes, and apply Gonze and Lee's formulas."}, "notes": ["Our DFT code calculated the response to a field and the vibrations at Γ by perturbation theory in HSE06+D3, for the relaxed crystal."], "structure": {"cell": {"a": 4.921, "c": 4.625}, "sites": [["Li", "2c", "1/3", "2/3", 0], ["Zr", "1b", 0, 0, 0.5], ["F", "6k", 0.3304, 0, 0.2435]], "relaxed_in": "HSE06+D3", "starting_structure": "a measured one from the Crystallography Open Database"}, "values": {"electronic_permittivity": 2.2, "static_permittivity": 9.2, "refractive_index": 1.484, "birefringence": 0.009, "lowest_optical_vibration_at_Γ_in_cm⁻¹": 168, "highest_vibration_at_Γ_without_the_longitudinal_shift_in_cm⁻¹": 592, "highest_vibration_at_Γ_with_the_longitudinal_shift_in_cm⁻¹": 645}, "notes_on_the_results": {"notes": ["Electronic permittivity ε∞, with the ions held: 2.19 in the plane of a and b and 2.22 along c, with a mean of 2.20. Well below the gap and above the vibrations, the mean gives a refractive index of 1.484, and the birefringence is 0.009, with the higher index for a field along c.", "Born charges in e, as means over directions: Li +1.18, Zr +4.59, F −1.16 (principal values −1.93, −0.80 and −0.75).", "Static permittivity, with the ions free and the cell held: 8.45 in the plane of a and b and 10.6 along c, with a mean of 9.18. Of the 6.98 that the ions add to the mean, 1.87 comes from the vibration at 316 cm⁻¹ (kinetic energy 91% Li), 1.55 from that at 168 cm⁻¹ (69% F and 29% Zr) and 1.49 from that at 177 cm⁻¹ (76% F and 24% Zr). The polar vibrations' mean frequency, weighted by what each adds and taken over inverse squares, is 226 cm⁻¹.", "Optical vibrations at Γ, without the longitudinal shift, in cm⁻¹: 168*, 172 (×2), 177* (×2), 215, 246* (×2), 252 (×2), 280, 280, 308, 316* (×2), 342*, 389 (×2), 456* (×2), 489 (×2), 502*, 592. Those marked * are infrared-active. The lowest one's kinetic energy is 69% F and 29% Zr, and the highest one's 100% F. With the field that a long polar wave brings, the highest frequency in any direction is 645 cm⁻¹, and that vibration's kinetic energy is 59% F, 24% Zr and 17% Li."]}, "run_times": {"this_calculation": ["Our DFT code, HSE06+D3 DFPT Γ-point phonons with their ground state (9 atoms, 5×5×5 k-mesh): 1.8 min on 16 vCPUs (AMD EPYC).", "Our DFT code, HSE06 single point (9 atoms, 36 k-points): 5 s on 16 vCPUs (AMD EPYC).", "Our DFT code, HSE06 DFPT permittivity and Born charges with their ground state (9 atoms, 36 k-points, 4×4×4 k-mesh for the field's response in a reduced basis, 3×3×3 k-mesh for the exact exchange in that response): 4.3 min on 16 vCPUs (AMD EPYC).", "Together these used 99 vCPU-minutes."]}}